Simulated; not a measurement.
{"formula": "Hf2Ru3Sb2", "space_group": "R3m", "property": "Seebeck coefficient against doping and temperature", "of": {"carriers": "electrons"}, "method": {"name": "Boltzmann equation at a constant relaxation time, on r²SCAN's bands with spin–orbit coupling", "program": "The DFT code and BoltzTraP2 26.3.1", "known_error": "In our tests on 18 doped crystals with gaps under 1 eV in r²SCAN, it missed 76 measured coefficients by 24 μV/K in the median, and nine in ten by under 100."}, "notes": ["BoltzTraP2 interpolated the bands from 273 k-points that symmetry leaves distinct, and misses further points near the edges by about 2 meV.", "In an intermetallic compound of a transition metal, HSE06 can make the gap far too wide.", "Each mass is that of one parabolic band with as many electrons and the same conductivity or Seebeck coefficient. Those are of the electrons alone, and count the undoped crystal's own among them.", "The values without an axis are for grains of all orientations side by side.", "While one sign of carrier conducts, the coefficient depends on how the relaxation time changes with energy, and not on its length. The second set of values has scattering in proportion to the density of states, which in doped crystals missed measurements by more, nearly always falling short, and sometimes had the wrong sign.", "Doping only moves the Fermi level in the static crystal's bands, which is crude at 10²¹ per cm³. Phonon drag and polarons are left out, and whether the crystal can be so doped or so heated isn't calculated."], "caution": "Some of these results are doubtful; see the notes after them.", "values": {"net_doping_per_cm3": [1e+18, 1e+19, 1e+20, 1e+21], "seebeck_coefficient_microvolt_per_K": {"300 K": [-798, -600, -402, -210], "600 K": [79, -633, -468, -271], "900 K": [328, 217, -419, -298]}, "seebeck_coefficient_with_scattering_by_density_of_states_microvolt_per_K": {"300 K": [-730, -532, -336, -162], "600 K": [606, 111, -437, -262], "900 K": [368, 404, 263, -297]}, "seebeck_coefficient_by_axis_microvolt_per_K": {"a": {"300 K": [-803, -604, -407, -215], "600 K": [131, -630, -470, -272], "900 K": [348, 252, -406, -296]}, "c": {"300 K": [-791, -593, -395, -202], "600 K": [-20, -637, -464, -268], "900 K": [280, 140, -441, -300]}}, "conductivity_over_relaxation_time_1e18_per_ohm_m_s": {"300 K": [0.0094, 0.094, 0.93, 8.8], "600 K": [0.021, 0.072, 0.7, 6.8], "900 K": [0.52, 0.38, 0.64, 5.8]}, "conductivity_over_relaxation_time_by_axis_1e18_per_ohm_m_s": {"a": {"300 K": [0.0083, 0.083, 0.82, 7.8], "600 K": [0.021, 0.066, 0.64, 6.2], "900 K": [0.55, 0.39, 0.59, 5.3]}, "c": {"300 K": [0.012, 0.12, 1.2, 11], "600 K": [0.022, 0.085, 0.83, 8.0], "900 K": [0.47, 0.35, 0.74, 6.8]}}, "undoped_seebeck_coefficient_microvolt_per_K": {"600 K": 463, "900 K": 335}, "undoped_seebeck_coefficient_with_scattering_by_density_of_states_microvolt_per_K": {"600 K": 546, "900 K": 364}, "undoped_seebeck_coefficient_by_axis_microvolt_per_K": {"a": {"600 K": 486, "900 K": 354}, "c": {"600 K": 414, "900 K": 290}}, "undoped_conductivity_over_relaxation_time_1e18_per_ohm_m_s": {"600 K": 0.034, "900 K": 0.55}, "undoped_conductivity_over_relaxation_time_by_axis_1e18_per_ohm_m_s": {"a": {"600 K": 0.035, "900 K": 0.57}, "c": {"600 K": 0.032, "900 K": 0.49}}, "undoped_carriers_of_each_sign_per_cm3": {"600 K": 5e+17, "900 K": 8.6e+18}, "fermi_level_above_the_conduction_band_bottom_eV": {"300 K": [-0.18, -0.12, -0.06, 0.01], "600 K": [-0.4, -0.29, -0.17, -0.05], "900 K": [-0.49, -0.45, -0.3, -0.12]}, "conductivity_mass_in_electron_masses": {"300 K": [3.0, 3.0, 3.0, 3.2], "600 K": [4.0, 4.0, 4.0, 4.1], "900 K": [4.7, 4.7, 4.7, 4.8]}, "seebeck_mass_in_electron_masses": {"300 K": [11, 11, 11, 10], "600 K": [8.9, 8.9, 8.8, 8.7], "900 K": [7.4, 7.4, 7.4, 7.2]}, "highest_power_factor_over_relaxation_time_1e10_W_per_m_K2_s": {"300 K": 39, "600 K": 50, "900 K": 51}, "doping_at_that_power_factor_per_cm3": {"300 K": 1e+21, "600 K": 1e+21, "900 K": 1e+21}, "seebeck_coefficient_at_that_power_factor_microvolt_per_K": {"300 K": -210, "600 K": -271, "900 K": -298}, "gap_of_these_bands_eV": 0.68}, "structure": {"cell": {"a": 4.481, "c": 21.853}, "sites": [["Hf", "3a", 0, 0, 0], ["Hf", "3a", 0, 0, 0.4928], ["Ru", "3a", 0, 0, 0.1245], ["Ru", "3a", 0, 0, 0.6189], ["Ru", "3a", 0, 0, 0.8731], ["Sb", "3a", 0, 0, 0.2517], ["Sb", "3a", 0, 0, 0.7433]], "relaxed_in": "r²SCAN", "starting_structure": "a calculated one from the Open Quantum Materials Database"}, "ground_state": {"method": "r²SCAN", "program": "dft", "energy_above_hull_meV_per_atom": 0, "magnetic_order": "none"}, "notes_on_the_results": {"notes": ["The undoped crystal's own electrons and holes change the coefficient by 10 μV/K or more up to 10¹⁹ per cm³ at 600 K and up to 10²⁰ at 900 K, and the second set's often at heavier doping and lower temperature too. Those values, of which some even have their sign reversed, hang on the gap, and on giving electrons and holes the same relaxation time. HSE06 gives these bands a gap of 1.05 eV.", "The bands have a gap of 0.68 eV, against a gap of 0.71 eV without spin–orbit coupling.", "Within 0.3 eV of their bottom, the conduction bands have minima at a point near k = (0.23, 0.38, 1.01) (6 valleys, in one spin–orbit branch), at a point near k = (0.32, 0, 1.1) (6 valleys, in one spin–orbit branch, 0.02 eV higher), at a point near k = (0.22, 0.39, 1.02) (6 valleys, in one spin–orbit branch, 0.03 eV higher), at the zone-boundary point k = (0.5, 0, 0.5) (3 valleys, in one spin–orbit branch, 0.05 eV higher) and further off at other points. Here k is in the reciprocal axes of the conventional cell. Valleys with a barrier of under 15 meV between them count as one. Where the coupling parts the spins, a valley that is named for a point may lie beside it.", "The undoped values hang on the gap, and the coefficient above all on the assumption that electrons and holes have the same relaxation time. At 300 K the gap is too wide for the sums to give them.", "The highest power factor is sought among the dopings of 10¹⁷ to 10²¹ per cm³ that give the coefficient the carriers' own sign, and leave the Fermi level within 0.5 eV of the gap. At 300, 600 and 900 K it is still rising at one of those limits.", "The remaining notes are on the crystal's structure and ground state.", "Without spin–orbit coupling, a narrow gap in r²SCAN of a compound of Sb, Te, Hg or Tl can be too wide as well as too narrow."]}, "run_times": {"this_property": ["r²SCAN+SOC single point with band energies, 3 runs (7 atoms, 196 k-points): from 18 s (bands at 42 k-points) to 45 s (bands at 206 k-points) on 16 vCPUs (AMD EPYC), summing to 82 s.", "r²SCAN+SOC single point with band energies (7 atoms, 196 k-points, bands at 3 k-points): 43 s on 4 vCPUs (AMD EPYC).", "BoltzTraP2, band interpolation and Boltzmann transport (7 atoms, 14 bands, 273 irreducible k-points): 24 s on 4 vCPUs (AMD EPYC).", "BoltzTraP2, band interpolation and search for valleys (7 atoms, 14 bands, 273 irreducible k-points): 22 s on 4 vCPUs (Intel Xeon).", "Together these used 28 vCPU-minutes."]}}